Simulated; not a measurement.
{"material": "amorphous Ca₂Sc₂O₅ on GaN", "family": "amorphous insulators on GaN and silicon carbide", "design": {"channel": "GaN", "host": "Ca", "guest": "Sc", "share": 0.5, "nitrogen": 0}, "what": "one cell of amorphous Ca₂Sc₂O₅", "formula": "Ca24Sc24O60", "method": "Quenched from the melt with the learned potential PET-MAD, which also gave the vibrations, and relaxed with its cell in r²SCAN (our DFT code). The gap with vibrations is from one snapshot, so its difference from the gap at rest is noisy. A gap is at Γ. It passes over one filled level for every 20 anions, and up to as many empty ones that are spread over fewer than ten atoms. Our DFT code is version 0.2.0, and VASP is version 6.6.1, in our patched build r10. PET-MAD gives forces in two ways, as the gradient of its energy and by a quicker direct prediction, which needn't agree with it. This cell was quenched with the gradient, and the glasses in the method's own check against measurements with the direct forces. The optical permittivity is from r²SCAN in VASP.", "check_against_measurements": {"summary": "Barriers for holes were compared with 18 photoemission values from three groups, mostly of simple oxides on GaN. A change of insulator within one group's values was 0.63 eV off, against 1.03 eV for predicting no change, but among the metal oxides alone it was hardly better than predicting no change. Barriers for electrons failed the same check (1.6 eV off, no better than no change), and oxynitrides, the interface's own dipole and the other properties are unchecked.", "properties": {"barrier for holes": {"bar": "missed, with an error in a change of 0.63 eV, where 0.5 was allowed and predicting no change gives 1.03", "least_change_taken_as_resolved": "0.65 eV"}}, "failed": {"barrier for electrons": "an error in a change of 1.63 eV, against a bar of 0.50 and 1.60 for predicting no change"}}, "known_limit": "Against 12 measured cases on GaN and SiC, ten of this method's conduction edges were within about 0.8 eV, as often high as low. MgO's was about 3 eV too low, and that of an oxide of Al and Ti 1.5 eV too high. So a change in the barrier for electrons between insulators was no better than predicting none.", "caveats": ["By our own rule, a cell is partly crystallised if its cations' strongest Bragg peak is over half a perfect crystal's. Glassy ones have 0.15 to 0.4 of it, and some lie between.", "The hybrid's gaps of these glasses can miss those of real films by about 2 eV either way. Silica's is 9.9 eV against a measured 8.9 (Afanas'ev and Stesmans, 2000), and MgO's barriers on GaN are 2.3 eV for holes and 0.1 for electrons, against a measured 1.2 and 2.8 (Supardan and colleagues, 2019)."], "quench_ps": 14.1, "partly_crystallised": false, "density_g_cm3": 3.19, "optical_permittivity_zz": 3.541, "gap_ev": {"r2scan": 4.194, "hse06": 5.166, "dielectric_dependent_pbe0": 6.187, "dielectric_dependent_pbe0_with_vibrations": 5.951}, "cations": {"Ca": {"anions_around": 5.458, "median_bond_angstrom": 2.351}, "Sc": {"anions_around": 5.167, "median_bond_angstrom": 2.062}}, "largest_force_left_ev_angstrom": 0.046, "structure_from_learned_potential": {"lattice_angstrom": [[11.621, 0.0, 0.0], [0.0, 11.621, 0.0], [0.0, 0.0, 11.621]], "sites_fractional": [["Sc", 0.4457, 0.2452, 0.3544], ["O", 0.1835, 0.8506, 0.3406], ["O", 0.8243, 0.1279, 0.5052], ["Sc", 0.2268, 0.4271, 0.4016], ["Ca", 0.1986, 0.0818, 0.9082], ["Sc", 0.6999, 0.5644, 0.6303], ["O", 0.9513, 0.3026, 0.6916], ["Ca", 0.2328, 0.2465, 0.1482], ["Ca", 0.36, 0.4889, 0.1135], ["O", 0.1471, 0.0748, 0.0942], ["Ca", 0.6654, 0.1024, 0.3929], ["O", 0.7584, 0.4264, 0.1679], ["Sc", 0.9795, 0.078, 0.1325], ["Ca", 0.6483, 0.7732, 0.8707], ["Ca", 0.2201, 0.8069, 0.5283], ["Ca", 0.2003, 0.6743, 0.2613], ["Sc", 0.378, 0.8737, 0.7826], ["Sc", 0.0548, 0.8817, 0.8011], ["Ca", 0.6558, 0.4225, 0.9056], ["O", 0.7913, 0.1327, 0.775], ["O", 0.6412, 0.5807, 0.7915], ["O", 0.5817, 0.0259, 0.2358], ["O", 0.55, 0.8587, 0.7], ["Sc", 0.3726, 0.275, 0.8278], ["O", 0.1145, 0.2699, 0.8493], ["O", 0.8826, 0.1388, 0.992], ["Ca", 0.503, 0.3457, 0.6033], ["O", 0.8446, 0.5803, 0.4358], ["O", 0.6469, 0.2482, 0.0381], ["O", 0.4963, 0.558, 0.5876], ["O", 0.1688, 0.4207, 0.0854], ["O", 0.3387, 0.7187, 0.6871], ["O", 0.4139, 0.7297, 0.4278], ["O", 0.4438, 0.0461, 0.7883], ["Sc", 0.8994, 0.7594, 0.0754], ["O", 0.042, 0.7114, 0.1498], ["Sc", 0.4925, 0.0193, 0.615], ["O", 0.3973, 0.3818, 0.4431], ["O", 0.0394, 0.0308, 0.2908], ["Ca", 0.7206, 0.8895, 0.5959], ["O", 0.0154, 0.0456, 0.8224], ["Sc", 0.4888, 0.7397, 0.5807], ["O", 0.3166, 0.4468, 0.8499], ["Sc", 0.6702, 0.6153, 0.1404], ["Ca", 0.6926, 0.9113, 0.1358], ["Sc", 0.8187, 0.2854, 0.0734], ["O", 0.7885, 0.7392, 0.2245], ["Sc", 0.9404, 0.7522, 0.603], ["O", 0.9765, 0.778, 0.9163], ["Ca", 0.4461, 0.5887, 0.8012], ["O", 0.0782, 0.6595, 0.5603], ["O", 0.452, 0.7685, 0.8992], ["Ca", 0.9777, 0.8499, 0.3072], ["O", 0.3467, 0.946, 0.5828], ["O", 0.2177, 0.8825, 0.8643], ["Sc", 0.1271, 0.2848, 0.6609], ["O", 0.9114, 0.3578, 0.4543], ["O", 0.3284, 0.5349, 0.3007], ["O", 0.6948, 0.3959, 0.5762], ["O", 0.4229, 0.2993, 0.1868], ["O", 0.6121, 0.2833, 0.3233], ["O", 0.2986, 0.2448, 0.6751], ["Ca", 0.0201, 0.4262, 0.2139], ["O", 0.5682, 0.7565, 0.1275], ["O", 0.6881, 0.9545, 0.9407], ["O", 0.8614, 0.8264, 0.4667], ["Sc", 0.4634, 0.561, 0.4032], ["O", 0.3403, 0.1967, 0.9758], ["Ca", 0.1956, 0.5765, 0.6878], ["Ca", 0.4563, 0.9109, 0.3372], ["Ca", 0.8978, 0.5794, 0.8597], ["Sc", 0.2105, 0.9894, 0.242], ["O", 0.8918, 0.9273, 0.1214], ["O", 0.86, 0.3733, 0.9276], ["Ca", 0.2776, 0.1175, 0.5183], ["Sc", 0.4155, 0.7871, 0.066], ["O", 0.3004, 0.6686, 0.0881], ["Ca", 0.9567, 0.0413, 0.6224], ["O", 0.3266, 0.1015, 0.3148], ["Ca", 0.6104, 0.1313, 0.8682], ["O", 0.0904, 0.532, 0.3546], ["O", 0.5524, 0.4962, 0.0639], ["O", 0.068, 0.8758, 0.6319], ["Ca", 0.451, 0.1001, 0.1171], ["Sc", 0.9946, 0.5137, 0.4943], ["O", 0.9373, 0.2419, 0.1932], ["Ca", 0.7454, 0.424, 0.3692], ["O", 0.1486, 0.4297, 0.5668], ["O", 0.1572, 0.3038, 0.3164], ["Sc", 0.839, 0.9987, 0.8742], ["O", 0.8601, 0.8825, 0.7319], ["O", 0.8653, 0.6086, 0.6736], ["Sc", 0.7474, 0.7025, 0.3891], ["O", 0.0946, 0.5636, 0.8559], ["Sc", 0.9346, 0.2319, 0.8462], ["O", 0.5364, 0.3075, 0.7988], ["O", 0.6614, 0.7113, 0.5437], ["O", 0.6171, 0.5765, 0.3203], ["Ca", 0.1492, 0.7119, 0.9816], ["Sc", 0.59, 0.3527, 0.1605], ["Ca", 0.0023, 0.1977, 0.3845], ["O", 0.0972, 0.1566, 0.5548], ["O", 0.4885, 0.164, 0.511], ["O", 0.3545, 0.9257, 0.1492], ["Sc", 0.1596, 0.4209, 0.9185], ["O", 0.7726, 0.6569, 0.0006], ["O", 0.5837, 0.9483, 0.4812], ["Sc", 0.8245, 0.2811, 0.5837]]}, "structure_after_r2scan": {"lattice_angstrom": [[11.471, -0.383, 0.051], [-0.383, 11.622, 0.147], [0.051, 0.147, 11.732]], "sites_fractional": [["Sc", 0.4434, 0.2426, 0.3538], ["O", 0.1912, 0.8466, 0.3444], ["O", 0.8153, 0.1126, 0.5179], ["Sc", 0.2272, 0.4183, 0.3943], ["Ca", 0.1964, 0.0752, 0.9083], ["Sc", 0.6913, 0.5598, 0.6371], ["O", 0.9576, 0.3321, 0.6802], ["Ca", 0.2369, 0.2434, 0.1515], ["Ca", 0.3624, 0.4913, 0.1101], ["O", 0.1483, 0.0762, 0.0926], ["Ca", 0.6646, 0.1052, 0.389], ["O", 0.7773, 0.417, 0.1767], ["Sc", 0.979, 0.0769, 0.1255], ["Ca", 0.6613, 0.7934, 0.8498], ["Ca", 0.2181, 0.8032, 0.5313], ["Ca", 0.2056, 0.6712, 0.2601], ["Sc", 0.3763, 0.8732, 0.7771], ["Sc", 0.0426, 0.8724, 0.8009], ["Ca", 0.6498, 0.4333, 0.9138], ["O", 0.7965, 0.1602, 0.7675], ["O", 0.6344, 0.587, 0.7948], ["O", 0.5908, 0.0298, 0.231], ["O", 0.5509, 0.8562, 0.69], ["Sc", 0.3691, 0.288, 0.8363], ["O", 0.1158, 0.2789, 0.8429], ["O", 0.8963, 0.1596, 0.9837], ["Ca", 0.4957, 0.3395, 0.6045], ["O", 0.8581, 0.5897, 0.4513], ["O", 0.6414, 0.2535, 0.0434], ["O", 0.497, 0.5513, 0.5859], ["O", 0.162, 0.4116, 0.0918], ["O", 0.3387, 0.7132, 0.6853], ["O", 0.4149, 0.7206, 0.4272], ["O", 0.4542, 0.0399, 0.7766], ["Sc", 0.9033, 0.7669, 0.0711], ["O", 0.0501, 0.7334, 0.1501], ["Sc", 0.4951, 0.0133, 0.6071], ["O", 0.3957, 0.3762, 0.44], ["O", 0.0304, 0.0149, 0.2802], ["Ca", 0.7268, 0.8966, 0.5845], ["O", 0.0181, 0.0377, 0.8201], ["Sc", 0.4916, 0.7336, 0.5772], ["O", 0.3256, 0.4509, 0.8805], ["Sc", 0.662, 0.636, 0.1468], ["Ca", 0.6956, 0.9205, 0.1289], ["Sc", 0.8158, 0.2827, 0.074], ["O", 0.7964, 0.7547, 0.2269], ["Sc", 0.9369, 0.7244, 0.5836], ["O", 0.9796, 0.7573, 0.9156], ["Ca", 0.4436, 0.599, 0.8094], ["O", 0.0813, 0.6462, 0.5549], ["O", 0.4556, 0.7751, 0.8984], ["Ca", 0.9887, 0.8313, 0.3136], ["O", 0.3369, 0.9456, 0.5936], ["O", 0.2132, 0.8794, 0.8585], ["Sc", 0.1306, 0.2839, 0.6596], ["O", 0.907, 0.3447, 0.4456], ["O", 0.3322, 0.5316, 0.2951], ["O", 0.698, 0.3897, 0.5812], ["O", 0.4263, 0.3019, 0.188], ["O", 0.6132, 0.2848, 0.3269], ["O", 0.3031, 0.2527, 0.6797], ["Ca", 0.0106, 0.4031, 0.2232], ["O", 0.5577, 0.7689, 0.1533], ["O", 0.6745, 0.9751, 0.9427], ["O", 0.8644, 0.8291, 0.4643], ["Sc", 0.4646, 0.5556, 0.4028], ["O", 0.3475, 0.1905, 0.9737], ["Ca", 0.1916, 0.5721, 0.6865], ["Ca", 0.4647, 0.894, 0.3209], ["Ca", 0.8975, 0.5826, 0.8677], ["Sc", 0.2119, 0.985, 0.2375], ["O", 0.8859, 0.9382, 0.0593], ["O", 0.8544, 0.3862, 0.9279], ["Ca", 0.2758, 0.1144, 0.5243], ["Sc", 0.4184, 0.7968, 0.0621], ["O", 0.3035, 0.6699, 0.0879], ["Ca", 0.9532, 0.0304, 0.6312], ["O", 0.3218, 0.1017, 0.314], ["Ca", 0.6065, 0.1402, 0.858], ["O", 0.0911, 0.521, 0.3493], ["O", 0.5596, 0.5039, 0.076], ["O", 0.0513, 0.8585, 0.634], ["Ca", 0.466, 0.1107, 0.1121], ["Sc", 0.0016, 0.493, 0.4923], ["O", 0.9197, 0.2194, 0.2002], ["Ca", 0.7484, 0.4252, 0.3782], ["O", 0.1594, 0.4266, 0.5591], ["O", 0.1501, 0.2908, 0.3167], ["Sc", 0.8394, 0.0138, 0.8873], ["O", 0.8307, 0.896, 0.7561], ["O", 0.8553, 0.6126, 0.6888], ["Sc", 0.7521, 0.702, 0.3923], ["O", 0.0997, 0.5622, 0.8583], ["Sc", 0.9284, 0.2614, 0.8398], ["O", 0.5351, 0.3173, 0.8018], ["O", 0.667, 0.7094, 0.5446], ["O", 0.6259, 0.5748, 0.3234], ["Ca", 0.1551, 0.7144, 0.979], ["Sc", 0.599, 0.3603, 0.1682], ["Ca", 0.9913, 0.1768, 0.3865], ["O", 0.093, 0.1532, 0.5591], ["O", 0.4861, 0.1605, 0.5091], ["O", 0.3546, 0.93, 0.1434], ["Sc", 0.1576, 0.4233, 0.9267], ["O", 0.7632, 0.6709, 0.0069], ["O", 0.579, 0.9411, 0.4731], ["Sc", 0.8197, 0.2701, 0.5948]]}, "run_times": ["r²SCAN and HSE06 on the channel's crystal in our DFT code (4 atoms): 11 s on 16 vCPUs (Intel Xeon).", "melt and quench of the insulator on the channel with PET-MAD, 10 runs (294 atoms): 735 to 2,307 s each on 16 vCPUs (AMD EPYC, Intel Xeon).", "r²SCAN relaxation of the stack in our DFT code, 10 runs (384 atoms): 409 to 1,208 s each on 16 vCPUs (AMD EPYC, Intel Xeon).", "melt, quench and vibrations of the glass with PET-MAD, on its energy's gradient, 6 runs (108 atoms): 1,648 to 3,803 s each on 4 vCPUs (AMD EPYC, Intel Xeon).", "r²SCAN relaxation of the glass in our DFT code, 6 runs (108 atoms): 116 to 347 s each on 16 vCPUs (AMD EPYC, Intel Xeon).", "levels of the glass in our DFT code, once with HSE06 and twice with dielectric-dependent PBE0, 6 runs (108 atoms): 269 to 684 s each on 16 vCPUs (AMD EPYC, Intel Xeon)."]}